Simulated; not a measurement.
{"formula": "HgTe", "space_group": "Fm-3m", "property": "relaxed structure and formation energy", "method": {"name": "r²SCAN+rVV10", "program": "our DFT code", "known_error": "On compounds with a large volume per atom in our tests, it missed measured formation enthalpies by 0.06 eV per atom and volumes by 1.7% on average. Its competing phases and elements may have used one too. Put on one zero, their energies agreed within 0.13 meV per atom in nine of ten, but about one magnetic run in fifty ended in another state."}, "notes": ["A learned potential took the relaxation's first steps, and DFT finished it. No distortion of lower symmetry was looked for, except any that an order of spins or orbitals brings, so the crystal may be unstable against one.", "The values with spin–orbit coupling rest on a further run, with no atom moved. All the others leave it out. In our tests on six compounds, our DFT code and VASP differed by 0.01 eV per atom on average in the coupling's effect on the formation energy.", "The hull is built from a list of measured and predicted phases of these elements, in the same method. Most of those were relaxed by a learned potential and then loosely by DFT, which in a few left the potential's cell as it was.", "The states at the Fermi level are averaged over about 0.1 eV.", "A real form can lie above another if it is made at high pressure or temperature. DFT can also misrank two forms, as r²SCAN puts rutile above anatase, and hcp Co above bcc."], "structure": {"cell": {"a": 6.045}, "sites": [["Hg", "4a", 0, 0, 0], ["Te", "4b", 0.5, 0.5, 0.5]], "relaxed_in": "r²SCAN+rVV10", "before_relaxation": {"source": "a calculated one from the Materials Project", "space_group": "Fm-3m", "cell": {"a": 6.154}, "sites": [["Hg", "4a", 0, 0, 0], ["Te", "4b", 0.5, 0.5, 0.5]]}}, "values": {"formation_energy_eV_per_atom": -0.067, "energy_above_hull_meV_per_atom": 94, "cohesive_energy_eV_per_atom": 1.69, "band_gap_eV": 0.0, "states_at_fermi_level_per_eV_per_atom": 0.6, "unenhanced_sommerfeld_coefficient_mJ_per_K2_per_mol_of_atoms": 1.41, "density_g_per_cm3": 9.87, "volume_Å3_per_atom": 27.61, "magnetic_order": "none", "formation_energy_with_spin_orbit_eV_per_atom": -0.08, "band_gap_with_spin_orbit_eV": 0.0, "states_at_fermi_level_with_spin_orbit_per_eV_per_atom": 0.56, "dimensions_of_bonding": 3, "is_polar": false, "nearest_neighbours_Å": {"Hg–Te": 3.02}, "neighbours": {"Hg": "6 Te at 3.02 Å [HgTe₆ octahedron]", "Te": "6 Hg at 3.02 Å"}, "lowest_mixture_of_other_formulas": [{"formula": "Hg5Te", "space_group": "Cmmm", "share_of_atoms": 0.6, "formation_energy_eV_per_atom": -0.007, "structure_is_from": "Alexandria"}, {"formula": "Te", "share_of_atoms": 0.4}], "energy_above_that_mixture_meV_per_atom": -63}, "measured": ["Measured on HgTe (F-43m): band gap 0 eV (a semimetal, at an unstated temperature).", "Measured on HgTe (phase not stated): band gap 0.0 eV (zero-gap material).", "Measured on HgTe (zincblende, F-43m): band gap 0.0 eV (298 K, zero-gap, direct).", "Measured on HgTe (F-43m): cohesive energy 1.6 eV per atom (298 K).", "Measured on HgTe (F-43m): cohesive energy 71.7 kcal/mol.", "Measured on HgTe (F-43m): cohesive energy 1.65 eV per atom.", "Measured on HgTe (coloradoite, F-43m): density 8.0855 g/cm³ (X-ray).", "Measured on HgTe (F-43m): density 8.17 g/cm³.", "Measured on HgTe (F-43m): formation enthalpy -33.89 kJ/mol.", "Measured on HgTe (F-43m): formation enthalpy -33.9 kJ/mol, or -0.176 eV/atom (298 K).", "Measured on HgTe (F-43m): volume 33.50 Å³/atom (diffraction)."], "notes_on_the_results": {"notes": ["Through its 6 Te, Hg shares edges with 12 Hg, and corners with 6 Hg (Hg–Te–Hg 180°).", "The formation energy is relative to solid Hg and trigonal Te.", "The crystal lies 94 meV per atom above another structure of this formula, a measured one (COD 1537778) in space group F-43m. That structure has a formation energy of −0.161 eV per atom and 34.8 Å³ per atom, and is listed with 2 atoms in its primitive cell. On its own mesh of k-points, that structure's gap is zero in r²SCAN+rVV10.", "The relaxed crystal is itself among the listed phases, one from the Materials Project, and the Materials Project or the COD lists a sample in its space group.", "No lower state came from starting with parallel spins. The first, coarse run had moments, which died in the relaxation."]}, "run_times": {"relaxation_and_ground_state": ["Our DFT code, r²SCAN+rVV10 single point, 4 runs (2 atoms): from 3 s (1,024 k-points, light settings) to 4 s (1,024 k-points, spin-polarised, light settings) on 4 vCPUs, summing to 14 s.", "Our DFT code, r²SCAN+rVV10 relaxation, 3 runs (2 atoms, 4 steps): from 5 s (12×12×12 k-mesh, spin-polarised) to 6 s (16×16×16 k-mesh) on 4 vCPUs, summing to 17 s.", "Our DFT code, r²SCAN+rVV10 single point with band energies (2 atoms, 9×9×9 k-mesh, bands at 132 k-points): 3 s on 4 vCPUs (Intel Xeon 6975P-C).", "Our DFT code, r²SCAN+rVV10 single point with density of states (2 atoms, 14×14×14 k-mesh): 8 s on 4 vCPUs (Intel Xeon Platinum 8488C).", "Our DFT code, r²SCAN+rVV10+SOC single point with density of states (2 atoms, 14×14×14 k-mesh): 11 s on 4 vCPUs (Intel Xeon 6975P-C).", "Together these used 3.5 vCPU-minutes."]}}